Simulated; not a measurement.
{"material": "amorphous SiO₂/largely crystalline HfO₂ with an oxide layer of 50% Ba and 50% V", "family": "dipole layers between amorphous silica and largely crystalline hafnia", "design": {"dopant": "Ba", "codopant": "V", "share": 50}, "added_cations_1e14_per_cm2": {"Ba": 3.63, "V": 3.63}, "method": "Learned potentials made this structure. NEP89 quenched the two films, and PET-MAD relaxed them, and then, with every mass set to 25 u, melted the middle of the stack at 5000 K, held it at 3200 K for 4.5 ps, cooled it to 1400 K in 9 ps and then to 100 K, and relaxed it. r²SCAN at 500 eV (PAW, Γ point, dipole correction) then relaxed it for up to 12 steps, towards 0.12 eV/Å. Atoms tagged 0 stayed where the potentials put them, and those tagged 2 moved as one body. The undoped stacks' and crystalline oxides' values were calculated beforehand in the DFT code, with the same PAW files. A threshold shift is the vacuum step of a blank, which is the same stack with a layer of HfO₂, less this stack's.", "check_against_measurements": "This method missed its check: for six elements, differences between mean shifts were 0.32 V off, where 0.25 was allowed and predicting no change gives 0.44. That supports a large change's direction, and not its size. The other quantities are unchecked. No measured shift was compared for Ba. No measured shift was compared for V.", "limits": "There is no silicon channel, gate metal or fixed charge, and the layer was put at the interface by hand. The potentials have no explicit long-range electrostatics. PET-MAD's energies favour large dipoles more than r²SCAN's do, so it probably exaggerates differences between layers. The slab's free faces can set its gap. The melt's height is fixed by an assumed volume for each oxide, which the added thickness mostly repeats.", "note": "This is one small glass. Its step scatters from glass to glass by 0.6 to 1.2 V, depending on the layer, so only the mean of many is a prediction. A state's shares are as the DFT code divides it among the atoms, and another division would give other shares.", "zero_of_the_shifts": "The blank only adds HfO₂ to HfO₂, which should shift nothing, yet its vacuum step lies 0.26 ± 0.05 V from that of the stack with no layer, for an unknown cause. So the zero of these shifts is unsure by about that much, and those from the blank were mostly more negative than the measured ones.", "threshold_shift_of_all_cells_V": {"mean": -0.621, "standard_error": 0.083, "cells": 127, "mean_from_the_stack_with_no_layer": -0.362}, "r2SCAN": {"vacuum_step_hafnia_less_silica_eV": -1.011, "slab_gap_eV": 3.136, "highest_filled_state_shares": {"O": 0.96, "Si": 0.0, "Hf": 0.04, "V": 0.0, "Ba": 0.0}, "lowest_empty_state_shares": {"O": 0.28, "Si": 0.0, "Hf": 0.04, "V": 0.68, "Ba": 0.01}, "threshold_shift_V": -0.846, "largest_force_left_eV_per_angstrom": 0.055, "dopants": {"Ba": {"effective_coordination_number": 6.28, "oxygen_bond_angstrom": 2.77, "share_of_its_oxygens_on_Si": 0.29, "share_of_its_oxygens_on_Hf": 0.52}, "V": {"effective_coordination_number": 3.75, "oxygen_bond_angstrom": 1.701, "share_of_its_oxygens_on_Si": 0.0, "share_of_its_oxygens_on_Hf": 0.6}}, "Si_O_Si_bridges": 48, "oxygens_on_one_Si": 1, "O_O_bonds": 0}, "structure_from_the_learned_potentials": {"cell_angstrom": [10.5, 10.5, 30.0], "elements": "O O Si O Si O O O O O Si Si O O O O O O O Si O O Si O O O O O Si O O O O Si O Si O Si O O Si O O O Si O O O Si O Si Si Si Si Si O O O O O O O O O Si Si Si Si O Si O Si Hf O O O Hf Hf O O O O O O Hf Hf O O O O O O O O O O O O O O O Hf Hf O O Hf Hf O O Hf Hf O O O Hf O O Hf Hf Hf O Hf O O O O O Hf O O Hf Hf O Hf O O O O Hf Hf O O Hf Hf O O V Ba O O O O O O Ba Ba O O O V O O V Ba V O", "tags": "0001001101111000001110110011010100000101011001001011111111001111100000001122122121212221211112212222221121111222212211221121211222112111121211121111111111111111111111", "positions_angstrom": [[3.497, 2.172, 6.299], [4.709, 10.22, 8.626], [0.591, 2.062, 8.661], [7.479, 2.576, 9.343], [2.102, 1.363, 6.309], [1.678, 7.81, 5.201], [0.66, 2.185, 10.266], [3.534, 3.803, 12.077], [9.574, 1.588, 8.317], [8.569, 0.393, 10.475], [6.99, 4.032, 9.757], [9.512, 5.219, 11.382], [5.72, 3.893, 10.737], [1.025, 2.388, 5.644], [9.637, 4.157, 6.392], [4.038, 8.484, 5.853], [7.383, 0.137, 8.268], [5.687, 0.768, 6.459], [4.718, 7.913, 10.887], [4.583, 4.844, 11.366], [10.323, 5.977, 10.2], [10.448, 8.305, 8.934], [4.611, 1.036, 9.602], [8.161, 4.662, 10.688], [1.365, 6.654, 7.582], [8.922, 6.267, 8.013], [8.295, 7.648, 10.307], [2.321, 7.802, 9.854], [2.509, 8.99, 5.959], [8.914, 9.228, 12.394], [2.26, 10.498, 5.434], [3.335, 1.494, 10.517], [4.19, 7.248, 8.23], [8.236, 1.189, 9.136], [9.948, 6.637, 5.666], [6.011, 10.142, 7.6], [7.526, 5.428, 5.972], [3.81, 7.159, 9.797], [5.747, 3.474, 6.374], [5.162, 9.529, 12.724], [4.978, 2.168, 6.914], [1.101, 9.744, 13.9], [10.396, 4.011, 12.062], [4.911, 2.234, 8.557], [9.001, 5.64, 6.521], [6.82, 7.657, 12.635], [5.216, 6.1, 6.334], [1.629, 1.094, 7.858], [0.361, 2.426, 11.834], [0.963, 3.523, 8.021], [5.125, 7.773, 12.495], [9.464, 7.066, 9.312], [5.676, 0.469, 12.298], [3.292, 2.192, 12.003], [8.278, 7.778, 11.95], [3.758, 5.588, 10.187], [10.253, 5.843, 15.43], [9.127, 6.427, 12.451], [6.573, 4.87, 8.427], [2.074, 9.091, 7.512], [9.693, 0.946, 14.966], [5.756, 0.775, 10.708], [9.75, 1.43, 12.421], [1.776, 2.106, 12.595], [8.619, 0.316, 12.077], [6.244, 4.941, 6.82], [4.938, 7.596, 6.862], [1.471, 7.997, 8.507], [6.199, 8.6, 7.134], [1.042, 6.544, 5.983], [1.518, 5.007, 5.699], [0.704, 3.779, 6.419], [1.256, 9.305, 18.114], [4.418, 2.668, 20.937], [6.349, 6.467, 22.983], [9.849, 3.944, 22.794], [6.292, 3.564, 20.745], [8.098, 5.352, 23.276], [8.094, 9.231, 24.729], [8.328, 7.795, 20.423], [6.349, 3.943, 22.792], [7.958, 1.994, 17.571], [2.848, 6.466, 22.985], [9.858, 10.077, 18.954], [4.598, 5.353, 23.275], [1.097, 0.104, 23.261], [8.102, 6.792, 24.796], [6.224, 7.165, 19.161], [9.848, 1.224, 22.976], [2.603, 10.495, 19.177], [4.294, 8.088, 20.152], [10.03, 2.282, 19.377], [4.73, 5.145, 21.179], [4.596, 9.232, 24.733], [4.598, 6.791, 24.799], [1.126, 4.696, 21.079], [6.345, 9.195, 22.78], [4.596, 3.978, 24.745], [9.848, 6.469, 22.974], [4.596, 1.536, 24.79], [9.848, 9.198, 22.778], [6.349, 7.942, 24.366], [3.056, 4.202, 20.583], [4.624, 10.435, 21.001], [2.848, 9.193, 22.779], [7.996, 6.149, 19.232], [9.78, 3.849, 20.568], [8.009, 5.114, 21.079], [2.99, 2.865, 18.908], [1.097, 5.352, 23.274], [9.848, 7.94, 24.361], [1.099, 3.978, 24.746], [1.098, 1.536, 24.792], [3.241, 5.451, 18.918], [2.848, 7.941, 24.366], [2.847, 1.219, 22.974], [6.903, 9.883, 18.867], [6.378, 8.764, 20.474], [9.848, 2.685, 24.374], [6.348, 2.685, 24.372], [4.422, 5.786, 16.637], [8.328, 1.153, 19.477], [8.097, 3.978, 24.748], [8.093, 2.582, 20.935], [2.846, 3.942, 22.79], [2.886, 8.297, 17.531], [1.172, 8.21, 19.969], [4.596, 0.103, 23.26], [1.093, 6.791, 24.796], [6.348, 1.219, 22.978], [3.519, 4.126, 17.322], [4.269, 1.289, 19.4], [8.098, 1.536, 24.794], [9.936, 9.112, 20.687], [8.234, 6.743, 17.202], [4.185, 7.62, 13.838], [1.014, 10.36, 21.283], [1.096, 9.231, 24.732], [2.773, 9.26, 20.744], [8.098, 0.106, 23.26], [9.583, 4.96, 18.93], [5.138, 2.943, 16.962], [4.296, 7.123, 18.245], [2.848, 2.685, 24.37], [4.681, 0.351, 17.541], [7.207, 0.755, 12.772], [0.006, 10.043, 15.104], [10.21, 3.135, 16.715], [5.096, 5.892, 12.447], [7.429, 4.154, 16.262], [0.338, 7.578, 17.457], [1.119, 10.385, 16.451], [4.463, 1.462, 12.901], [6.235, 1.928, 19.387], [3.536, 9.847, 15.019], [2.262, 5.731, 14.246], [6.676, 4.457, 18.848], [5.478, 8.293, 16.846], [8.13, 10.31, 21.096], [6.068, 9.87, 17.245], [2.135, 3.977, 16.022], [9.429, 8.558, 15.346], [9.688, 7.131, 16.338], [6.439, 6.424, 15.162], [6.767, 3.256, 17.466], [6.8, 10.388, 15.919]]}, "structure_after_r2SCAN": {"cell_angstrom": [10.5, 10.5, 30.0], "elements": "O O Si O Si O O O O O Si Si O O O O O O O Si O O Si O O O O O Si O O O O Si O Si O Si O O Si O O O Si O O O Si O Si Si Si Si Si O O O O O O O O O Si Si Si Si O Si O Si Hf O O O Hf Hf O O O O O O Hf Hf O O O O O O O O O O O O O O O Hf Hf O O Hf Hf O O Hf Hf O O O Hf O O Hf Hf Hf O Hf O O O O O Hf O O Hf Hf O Hf O O O O Hf Hf O O Hf Hf O O V Ba O O O O O O Ba Ba O O O V O O V Ba V O", "tags": "0001001101111000001110110011010100000101011001001011111111001111100000001122122121212221211112212222221121111222212211221121211222112111121211121111111111111111111111", "positions_angstrom": [[3.497, 2.172, 6.299], [4.709, 10.22, 8.626], [0.591, 2.062, 8.661], [7.484, 2.578, 9.323], [2.102, 1.363, 6.309], [1.678, 7.81, 5.201], [0.691, 2.116, 10.261], [3.571, 3.734, 12.068], [9.574, 1.588, 8.317], [8.595, 0.411, 10.485], [7.005, 4.031, 9.75], [9.563, 5.177, 11.347], [5.741, 3.883, 10.73], [1.025, 2.388, 5.644], [9.637, 4.157, 6.392], [4.038, 8.484, 5.853], [7.383, 0.137, 8.268], [5.687, 0.768, 6.459], [4.751, 7.827, 10.9], [4.574, 4.802, 11.356], [10.359, 5.956, 10.17], [10.448, 8.305, 8.934], [4.629, 1.032, 9.598], [8.182, 4.662, 10.666], [1.365, 6.654, 7.582], [8.922, 6.267, 8.013], [8.323, 7.624, 10.299], [2.332, 7.79, 9.849], [2.509, 8.99, 5.959], [8.963, 9.19, 12.377], [2.26, 10.498, 5.434], [3.358, 1.443, 10.523], [4.19, 7.248, 8.23], [8.236, 1.189, 9.136], [9.948, 6.637, 5.666], [6.011, 10.142, 7.6], [7.526, 5.428, 5.972], [3.812, 7.128, 9.801], [5.747, 3.474, 6.374], [5.286, 9.478, 12.628], [4.978, 2.168, 6.914], [1.42, 9.217, 13.6], [10.401, 3.937, 11.988], [4.911, 2.234, 8.557], [9.001, 5.64, 6.521], [6.897, 7.549, 12.606], [5.216, 6.1, 6.334], [1.629, 1.094, 7.858], [0.399, 2.372, 11.825], [0.963, 3.523, 8.021], [5.223, 7.702, 12.501], [9.486, 7.051, 9.306], [5.748, 0.442, 12.247], [3.32, 2.137, 12.009], [8.344, 7.735, 11.936], [3.749, 5.55, 10.18], [10.467, 5.051, 14.982], [9.163, 6.364, 12.429], [6.573, 4.87, 8.427], [2.074, 9.091, 7.512], [10.06, 0.236, 14.829], [5.809, 0.796, 10.673], [9.799, 1.388, 12.466], [1.805, 2.029, 12.591], [8.671, 0.283, 12.087], [6.244, 4.941, 6.82], [4.938, 7.596, 6.862], [1.471, 7.997, 8.507], [6.199, 8.6, 7.134], [1.042, 6.544, 5.983], [1.518, 5.007, 5.699], [0.704, 3.779, 6.419], [1.775, 8.297, 17.784], [4.937, 1.583, 20.661], [6.886, 5.359, 22.67], [10.386, 2.836, 22.481], [6.816, 2.489, 20.43], [8.636, 4.244, 22.963], [8.632, 8.123, 24.416], [8.864, 6.737, 20.139], [6.886, 2.835, 22.479], [8.47, 1.076, 17.251], [3.386, 5.358, 22.672], [10.365, 9.021, 18.627], [5.135, 4.245, 22.962], [1.634, -1.004, 22.948], [8.639, 5.684, 24.483], [6.746, 6.136, 18.914], [10.385, 0.116, 22.662], [3.138, 9.44, 18.856], [4.788, 7.026, 19.85], [10.566, 1.26, 19.033], [5.277, 4.056, 20.855], [5.133, 8.124, 24.42], [5.136, 5.683, 24.486], [1.668, 3.614, 20.753], [6.883, 8.087, 22.467], [5.134, 2.87, 24.432], [10.386, 5.361, 22.661], [5.133, 0.428, 24.477], [10.386, 8.09, 22.465], [6.886, 6.834, 24.053], [3.602, 3.132, 20.254], [5.161, 9.347, 20.698], [3.386, 8.085, 22.466], [8.495, 5.113, 18.95], [10.312, 2.803, 20.245], [8.526, 4.041, 20.762], [3.605, 1.828, 18.56], [1.634, 4.244, 22.961], [10.386, 6.832, 24.048], [1.636, 2.87, 24.433], [1.635, 0.428, 24.479], [3.813, 4.419, 18.606], [3.386, 6.833, 24.053], [3.385, 0.111, 22.661], [7.43, 8.852, 18.545], [6.925, 7.746, 20.183], [10.386, 1.577, 24.06], [6.885, 1.577, 24.059], [4.948, 4.844, 16.29], [8.862, 0.128, 19.125], [8.634, 2.87, 24.435], [8.631, 1.52, 20.599], [3.384, 2.834, 22.477], [3.408, 7.244, 17.192], [1.676, 7.171, 19.596], [5.134, -1.005, 22.947], [1.631, 5.683, 24.483], [6.885, 0.111, 22.664], [4.096, 3.142, 16.997], [4.811, 0.229, 19.122], [8.635, 0.428, 24.481], [10.452, 8.06, 20.365], [8.738, 5.91, 16.977], [4.385, 7.596, 13.89], [1.543, 9.28, 20.962], [1.634, 8.123, 24.419], [3.284, 8.199, 20.429], [8.635, -1.002, 22.947], [10.101, 3.957, 18.623], [5.694, 1.956, 16.488], [4.843, 6.116, 17.973], [3.385, 1.577, 24.057], [5.199, -0.65, 17.228], [7.257, 0.745, 12.771], [0.356, 9.316, 14.846], [10.686, 2.388, 16.412], [5.129, 5.816, 12.455], [7.969, 3.305, 15.942], [0.965, 6.602, 16.886], [1.518, 9.496, 16.202], [4.514, 1.396, 12.88], [6.747, 0.869, 19.08], [3.823, 9.849, 14.876], [2.802, 5.675, 14.801], [7.159, 3.428, 18.52], [6.057, 7.262, 16.623], [8.656, 9.254, 20.767], [6.588, 8.861, 16.928], [2.633, 3.126, 15.809], [9.817, 7.789, 15.043], [10.08, 6.317, 15.974], [6.911, 5.672, 14.758], [7.292, 2.324, 17.07], [7.341, 9.366, 15.609]]}, "run_times": ["melt and quench of 2 cells with the learned potential PET-MAD, 64 runs (166 atoms): 2,913 to 5,235 s each on 4 vCPUs (AMD EPYC, Intel Xeon).", "r²SCAN relaxation, 128 runs (166 atoms): 122 to 1,188 s each on 16 vCPUs (AMD EPYC, Intel Xeon).", "HSE06 single point, 4 runs (166 atoms): 581 to 1,053 s each on 16 vCPUs (AMD EPYC)."]}